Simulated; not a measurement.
{"formula": "Cs4Rb3NaCl8", "space_group": "R-3m", "property": "electric field gradients and quadrupole couplings", "method": {"name": "r²SCAN+rVV10", "program": "dft", "known_error": "In our tests on 74 crystals, 83 quadrupole couplings of various elements lay typically 10% from the measured ones, and within 25% four times in five, though small ones can be far off."}, "notes": ["The gradients are for atoms at rest. Vzz is the tensor's principal value of largest size. A coupling is the size of eQVzz/h, for the isotope's tabulated quadrupole moment Q (Stone, IAEA, INDC(NDS)-0833, 2021). A site's number counts its element's sites in the structure's order.", "The remaining notes are on the crystal's structure and ground state.", "The gap of a halide in r²SCAN+rVV10 is typically 25 to 35% too narrow, by our tests."], "values": {"sites": {"Cs1": {"Vzz_1e21_V_per_m2": -2.91, "asymmetry": 0.0, "isotope": "133Cs", "quadrupole_coupling_size_MHz": 0.241, "highest_NQR_line_MHz": 0.052}, "Cs2": {"Vzz_1e21_V_per_m2": -6.06, "asymmetry": 0.65, "isotope": "133Cs", "quadrupole_coupling_size_MHz": 0.503, "highest_NQR_line_MHz": 0.103}, "Rb": {"Vzz_1e21_V_per_m2": 2.44, "asymmetry": 0.65, "isotope": "87Rb", "quadrupole_coupling_size_MHz": 7.88, "highest_NQR_line_MHz": 4.21}, "Na": {"Vzz_1e21_V_per_m2": 0.106, "asymmetry": 0.0, "isotope": "23Na", "quadrupole_coupling_size_MHz": 0.268, "highest_NQR_line_MHz": 0.134}, "Cl1": {"Vzz_1e21_V_per_m2": 0.07, "asymmetry": 0.0, "Vzz_axis": "along c", "isotope": "35Cl", "quadrupole_coupling_size_MHz": 0.138, "highest_NQR_line_MHz": 0.069}, "Cl2": {"Vzz_1e21_V_per_m2": 2.04, "asymmetry": 0.03, "Vzz_axis": "towards a neighbouring Na", "isotope": "35Cl", "quadrupole_coupling_size_MHz": 4.03, "highest_NQR_line_MHz": 2.01}}}, "structure": {"cell": {"a": 9.315, "c": 23.244}, "sites": [["Cs", "3a", 0, 0, 0], ["Cs", "9e", 0.5, 0, 0], ["Rb", "9d", 0.5, 0, 0.5], ["Na", "3b", 0, 0, 0.5], ["Cl", "6c", 0, 0, 0.2442], ["Cl", "18h", 0.1576, 0.8424, 0.5736]], "relaxed_in": "r²SCAN+rVV10", "starting_structure": "a calculated one from the Alexandria database"}, "ground_state": {"method": "r²SCAN+rVV10", "program": "dft", "energy_above_hull_meV_per_atom": 53, "magnetic_order": "none"}, "notes_on_the_results": {"notes": ["By Löwdin's projections, Cl1's p orbital along the axis of Vzz holds 1.88 electrons, and the two across it 1.88 each on average; Cl2's p orbital along the axis of Vzz holds 1.87 electrons, and the two across it 1.88 each on average. These counts move charge from anions to cations, so they compare only between sites with like neighbours, and to about 0.03 electron. In our tests an imbalance of under 0.2 electron followed the gradient poorly."]}, "run_times": {"this_property": ["r²SCAN+rVV10 single point with electric field gradients (16 atoms, 4×4×4 k-mesh): 33 s on 4 vCPUs (Intel Xeon).", "r²SCAN+rVV10 single point (16 atoms, 4×4×4 k-mesh): 46 s on 4 vCPUs (Intel Xeon).", "Together these used 5.3 vCPU-minutes."]}}